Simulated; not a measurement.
{"formula": "Ra2NCl", "space_group": "R-3m", "property": "band gap under pressure", "method": {"name": "r²SCAN+rVV10, from cells of slightly less and more volume with the shape and atoms relaxed, at 0 K", "program": "dft", "known_error": "In our tests of r²SCAN on nine mostly stiff crystals without moments, the gap's dE/d ln V was on average 1.0 eV from the measured one and its dE/dP 7 meV per GPa, though a soft crystal's error per GPa can be many times that."}, "notes": ["The slopes leave out spin–orbit coupling, which can change them.", "The remaining notes are on the crystal's structure and ground state.", "Nearly all the compounds of Ra from which the hull is built are copies of like elements' compounds, so a missing competing phase is likelier than usual.", "The gap in r²SCAN+rVV10 is typically 20 to 30% too narrow, by our tests."], "values": {"gap_slope_with_pressure_meV_per_GPa": null, "gap_slope_with_log_volume_eV": null, "least_direct_gap_slope_with_log_volume_eV": 2.47, "hydrostatic_bulk_modulus_GPa": 41.7}, "structure": {"cell": {"a": 4.188, "c": 23.66}, "sites": [["Ra", "6c", 0, 0, 0.2685], ["N", "3a", 0, 0, 0], ["Cl", "3b", 0, 0, 0.5]], "relaxed_in": "r²SCAN+rVV10", "starting_structure": "a guess, made by putting other elements into another crystal's structure, with its cell estimated from like compounds, by learned potentials and a fit to DFT's volumes"}, "ground_state": {"method": "r²SCAN+rVV10", "program": "dft", "energy_above_hull_meV_per_atom": 0, "band_gap_eV": 1.12, "band_gap_with_spin_orbit_eV": 1.05, "magnetic_order": "none"}, "notes_on_the_results": {"notes": ["With 2% less and more volume (steps of 0.02 in ln V), and the shape and atoms relaxed, the pressure changes by +0.87 and −0.80 GPa, which is a bulk modulus of 41.7 GPa. Each 1% of volume changes a by 0.39% and c by 0.22%.", "The r²SCAN+rVV10 gap changes by −51 meV when squeezed and by −14 meV when stretched. Those make no single slope, as the bottom of the conduction bands moves to another k-point when stretched. The squeezed side alone gives a dE/d ln V of 2.53 eV and the stretched side −0.71, and neither counts as a result.", "The least direct gap changes by −51 meV when squeezed and by +48 meV when stretched, so its dE/d ln V is 2.47 eV and its dE/dP is −59.1 meV per GPa."]}, "run_times": {"this_property": ["r²SCAN+rVV10 relaxation in a fixed cell, 5 runs (4 atoms, 392 k-points): from 28 s (1 step) to 74 s (3 steps) on 4 vCPUs (Intel Xeon), summing to 3.9 min.", "r²SCAN+rVV10 single point with band energies, 3 runs (4 atoms, 100 k-points, bands at 39 k-points): 19 to 20 s each on 4 vCPUs (Intel Xeon), summing to 58 s.", "Together these used 19 vCPU-minutes."]}}